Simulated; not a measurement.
{"formula": "Zr2FeCo6", "space_group": "C2/m", "property": "electric field gradients and quadrupole couplings", "method": {"name": "r²SCAN", "program": "dft", "known_error": "In our tests on 74 crystals, none a known magnet or with a U, 83 quadrupole couplings lay typically 10% from the measured ones, but small ones can be far off, and in four salts with nearly degenerate d orbitals Fe's Mössbauer splittings were mostly 1.6 to 3 times too large."}, "notes": ["The gradients are for atoms at rest. Vzz is the tensor's principal value of largest size. A coupling is the size of eQVzz/h, for the isotope's tabulated quadrupole moment Q (Stone, IAEA, INDC(NDS)-0833, 2021). A site's number counts its element's sites in the structure's order.", "The gradients are those of the magnetic state, whose order, uneven filling of the orbitals or slight distortion can give a site a gradient or an asymmetry that the structure's symmetry forbids. Where it makes a site's atoms differ, the largest is given. An NQR line leaves out the hyperfine field of that order, which would split it.", "The remaining notes are on the crystal's structure and ground state.", "r²SCAN puts the magnetic metals Cr, Fe and Co too low in energy beside many of their compounds, so one that has been made can seem unstable, most of all where that element is among its competing phases.", "r²SCAN can give a metal moments that are too large, or that the real one lacks, and can choose the wrong order."], "caution": "Some of these results are doubtful; see the notes after them.", "structure": {"cell": {"a": 4.776, "b": 8.157, "c": 6.335, "beta": 105.35}, "sites": [["Zr", "4i", 0.4048, 0, 0.7328], ["Fe", "2a", 0, 0, 0], ["Co", "4e", 0.25, 0.25, 0], ["Co", "8j", 0.1205, 0.1662, 0.3474]], "relaxed_in": "r²SCAN", "starting_structure": "a calculated one, made by putting other elements into a structure from the Materials Project or the Crystallography Open Database and relaxing it with the learned potential PET-OMat"}, "values": {"sites": {"Zr": {"Vzz_1e21_V_per_m2": 4.89, "asymmetry": 0.26, "isotope": "91Zr", "quadrupole_coupling_size_MHz": 20.8, "highest_NQR_line_MHz": 6.16}, "Fe": {"Vzz_1e21_V_per_m2": -3.54, "asymmetry": 0.89}, "Co1": {"Vzz_1e21_V_per_m2": -4.86, "asymmetry": 0.39, "Vzz_axis": "at 19° to its shortest bond (to Fe)", "isotope": "59Co", "quadrupole_coupling_size_MHz": 49.3, "highest_NQR_line_MHz": 10.4}, "Co2": {"Vzz_1e21_V_per_m2": -2.38, "asymmetry": 0.2, "Vzz_axis": "at 22° to its shortest bond (to Co)", "isotope": "59Co", "quadrupole_coupling_size_MHz": 24.1, "highest_NQR_line_MHz": 5.15}}}, "ground_state": {"method": "r²SCAN", "program": "dft", "energy_above_hull_meV_per_atom": 73, "magnetic_order": "ferromagnetic"}, "notes_on_the_results": {"notes": ["By Löwdin's projections, Co1's d orbitals hold 7.78 electrons, and dxy + dx²−y² − (dxz + dyz)/2 − dz² is −0.04, with z along the axis of Vzz; Co2's d orbitals hold 7.76 electrons, and dxy + dx²−y² − (dxz + dyz)/2 − dz² is +0.01, with z along the axis of Vzz. These counts move charge from anions to cations, so they compare only between sites with like neighbours, and to about 0.03 electron. A positive imbalance makes Vzz more positive, but uneven p orbitals, which aren't counted, often outweigh it.", "At Zr and Fe, a coarser mesh of k-points may change the gradient by up to a quarter, or by 0.04 × 10²¹ V/m² where it is small.", "Where the asymmetry is near 1, Vzz's sign and axis say little."]}, "run_times": {"this_property": ["r²SCAN single point with electric field gradients, 2 runs (9 atoms, spin-polarised): 2.2 min (1,690 k-points) and 3.9 min (3,468 k-points) on 16 vCPUs (AMD EPYC).", "r²SCAN single point (9 atoms, 756 k-points, spin-polarised): 78 s on 16 vCPUs (AMD EPYC).", "Together these used 2.0 vCPU-hours."]}}